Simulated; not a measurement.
{"formula": "Ag2Pd3Se6", "space_group": "C2/m", "property": "optical response and colour of a metal", "method": {"name": "r²SCAN", "program": "dft", "known_error": "In our tests on 21 metals, its reflectance near 633 nm missed the measured one by 4 percentage points in the median, but by 19 to 28 in copper, TiN and AuAl₂, and in an earlier test by 38 in VN."}, "notes": ["The spectrum is that of independent particles, without local fields or spin–orbit coupling. The free electrons' damping isn't calculated, but taken as 0.1 eV. The transitions between bands are smeared by 0.1 eV, and their lifetimes, which would smooth peaks and dips, are left out.", "A reflectance is a flat surface's at normal incidence, and the colour is that of its mirror reflection in daylight. They and ε are means over polarisations. The film is free-standing and has that mean ε, and the sunlight is AM1.5G. The sphere is far smaller than the wavelength, and a value for a range is a mean over photon energy.", "The lowest plasmon is taken as the first energy at which ε₁ rises through zero with an ε₂ under 2, or under 5 if that zero is sharp. The strongest peak of energy loss can lie far higher. Over 8 eV ε₁ often grazes zero, so the plasmon can be many eV wide, and another zero could have counted. Its energy hasn't been tested against measurement."], "structure": {"cell": {"a": 6.468, "b": 11.17, "c": 6.772, "beta": 107.85}, "sites": [["Ag", "4g", 0, 0.1681, 0], ["Pd", "2c", 0, 0, 0.5], ["Pd", "4h", 0, 0.3356, 0.5], ["Se", "4i", 0.2601, 0, 0.2919], ["Se", "8j", 0.2257, 0.1721, 0.7171]], "relaxed_in": "r²SCAN", "starting_structure": "a calculated one from the Alexandria database"}, "values": {"unscreened_plasma_energy_of_free_electrons_eV": 3.32, "least_unscreened_plasma_energy_over_polarisations_eV": 2.95, "polarisation_of_plasmon_and_onset": "in the direction in which the crystal conducts best", "lowest_plasmon_eV": 17.35, "interband_onset_eV": null, "reflectance_percent": {"450 nm": 59, "550 nm": 63, "633 nm": 64, "650 nm": 64}, "permittivity_at_633_nm": {"ε1": -8.2, "ε2": 18}, "interband_ε2": {"0.5 eV": 57, "0.75 eV": 36, "1 eV": 46, "1.25 eV": 31, "1.5 eV": 25, "2 eV": 18, "3 eV": 5.6, "5 eV": 4.7}, "plasmonic_quality_−ε1/ε2_at_633_nm": 0.45, "colour_CIELAB": {"L*": 83, "a*": -2, "b*": 2, "C*": 3}, "sunlight_absorbed_by_an_opaque_piece_percent": 37, "daylight_through_a_10_nm_film_percent": 27, "width_of_hyperbolic_range_eV": 0.0, "absorption_of_a_small_sphere_in_water_um2_per_um3": {"400 to 700 nm": 24, "700 to 1350 nm": 4.4}, "mean_interband_ε2_from_800_to_2500_nm": 37}, "ground_state": {"method": "r²SCAN", "program": "dft", "energy_above_hull_meV_per_atom": 49, "magnetic_order": "none"}, "notes_on_the_results": {"notes": ["The free electrons' plasma energy is 3.32 eV (3.9 at 8° from a, 3.0 nearly perpendicular to the ab plane and 2.9 along b). The plasmon is given for light polarised in the direction in which the crystal conducts best. That polarisation's ε₁ first rises through zero at 4.38 eV, but with an ε₂ of 3.4 that is too damped to count as a plasmon. With such a loss a zero counts only if its width is under a fifth of its energy, and this one's width is 1.53 eV. The lowest zero that is sharp, or has little loss, is the plasmon at 17.35 eV.", "Up to 8 eV, the mean ε₂ of the transitions between bands has a local peak of 5.4 at 5.2 eV. For light polarised in the direction in which the crystal conducts best, the ε₂ of the transitions between bands is already over 1 at 0.3 eV, the lowest energy that is looked at, so no onset is given. A clear window, in which it stays under 1 just above the plasmon, is looked for only where the plasmon lies under 5 eV.", "At 633 nm, depending on the polarisation, the reflectance runs from 59 to 67%, a contrast of 8 points.", "Between 0.5 and 5 eV, a small sphere of it in water absorbs with its most prominent peak at 3.36 eV, where its cross-section for each volume is 77 μm² per μm³ and ε is −3.0 + 3.7i for the polarisation that absorbs most. The sphere's plasmon needs ε₁ near −3.5 and a small ε₂.", "From 0.65 eV to 1.85 eV, ε₁ is negative for one polarisation and positive for another, and that is the widest of several such stretches. But to count as hyperbolic it has to be larger in size than ε₂ in both, and no such range is 0.05 eV wide. Within that stretch it comes nearest at 1.02 eV, where ε is −19 + 53i at 11° from a and 8.7 + 24i at 28° from c."]}, "run_times": {"this_property": ["r²SCAN single point with independent-particle optics (11 atoms, 256 k-points, 128-point k-mesh for the optics, 177 bands, k·p interpolation between the k-points): 76 s on 16 vCPUs (Intel Xeon)."]}}